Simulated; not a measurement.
{"formula": "AuSb3Se3", "space_group": "P2_1/m", "property": "plasma frequency and Fermi velocity", "method": {"name": "r²SCAN+rVV10", "program": "The DFT code and BoltzTraP2 26.3.1", "known_error": "In our tests on 28 metals, its plasma frequencies missed the measured ones by 13% in the median and were mostly too high, most of all in the magnets Fe and FeSn, at 1.7 and 2.6 times the measured."}, "notes": ["BoltzTraP2 interpolated the bands from 3096 irreducible k-points. The sums over the Fermi surface are at 300 K, without spin–orbit coupling. The plasma frequency is Drude's, unscreened. All electrons are taken to have one mean free path λ, which isn't calculated. Correlations that make electrons heavier are left out."], "structure": {"cell": {"a": 8.109, "b": 3.951, "c": 11.399, "beta": 89.71}, "sites": [["Au", "2e", 0.1312, 0.25, 0.3709], ["Sb", "2e", 0.1162, 0.25, 0.6136], ["Sb", "2e", 0.1228, 0.25, 0.1224], ["Sb", "2e", 0.6224, 0.25, 0.6575], ["Se", "2e", 0.1312, 0.25, 0.8857], ["Se", "2e", 0.6314, 0.25, 0.3634], ["Se", "2e", 0.6251, 0.25, 0.8867]], "relaxed_in": "r²SCAN+rVV10", "starting_structure": "a calculated one from the Alexandria database"}, "values": {"plasma_frequency_eV": 5.05, "rms_fermi_velocity_1e5_m_per_s": 9.01, "resistivity_times_mean_free_path_1e-16_ohm_m2": 18.6, "lowest_plasma_frequency_eV": 4.17, "highest_plasma_frequency_eV": 5.45, "resistivity_times_mean_free_path_along_best_axis_1e-16_ohm_m2": 16.1, "resistivity_times_mean_free_path_along_worst_axis_1e-16_ohm_m2": 25.1}, "ground_state": {"method": "r²SCAN+rVV10", "program": "dft", "energy_above_hull_meV_per_atom": 62, "magnetic_order": "none"}, "notes_on_the_results": {"notes": ["The plasma frequency is 5.45 eV along b, 5.43 at 20° from a and 4.17 at 20° from the normal to the ab plane, with a root mean square of 5.05. On their own k-mesh, these sums have 0.31 states per eV and atom at the Fermi level.", "The resistivity times λ is 16.1 × 10⁻¹⁶ Ω m² along b, 16.8 at 26° from a and 25.1 at 10° from [10−1], with a harmonic mean of 18.6."]}, "run_times": {"this_property": ["r²SCAN+rVV10 single point with band energies, 11 runs (14 atoms, 120 k-points): from 9 s (bands at 59 k-points) to 2.0 min (bands at 1,128 k-points) on 16 vCPUs, summing to 8.7 min.", "BoltzTraP2, band interpolation and Boltzmann transport, 5 runs (14 atoms, 7 bands): from 14 s (156 irreducible k-points) to 1.8 min (3,096 irreducible k-points) on 4 vCPUs (AMD EPYC), summing to 3.0 min.", "Together these used 2.5 vCPU-hours."]}}